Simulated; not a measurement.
{"formula": "Ni2In3", "space_group": "P-3m1", "property": "relaxed structure and formation energy", "method": {"name": "r²SCAN", "program": "dft", "known_error": "On alloys and other crystals with few anions or none in our tests, it missed measured formation enthalpies by 0.05 eV per atom and volumes by 1.5% on average."}, "notes": ["A learned potential took the relaxation's first steps, and DFT finished it. No distortion of lower symmetry was looked for, except any that an order of spins or orbitals brings, so the crystal may be unstable against one.", "The hull is built from a list of measured and predicted phases of these elements, in the same method. Most of those were relaxed by a learned potential and then loosely by DFT, which in a few left the potential's cell as it was.", "In our tests the cohesive energies of 22 transition metals missed by 0.4 eV per atom on average, and a compound carries its elements' errors in proportion.", "The states at the Fermi level are averaged over about 0.1 eV.", "A label such as In1 counts that element's sites, in the structure's order.", "The formation energy is relative to ferromagnetic fcc Ni and tetragonal In.", "Our list of phases has no other structure of this formula, so none was compared."], "structure": {"cell": {"a": 4.384, "c": 5.286}, "sites": [["Ni", "2d", "1/3", "2/3", 0.1413], ["In", "1a", 0, 0, 0], ["In", "2d", "1/3", "2/3", 0.6466]], "relaxed_in": "r²SCAN", "before_relaxation": {"source": "a measured one from the Crystallography Open Database", "space_group": "P-3m1", "cell": {"a": 4.387, "c": 5.295}, "sites": [["Ni", "2d", "1/3", "2/3", 0.135], ["In", "1a", 0, 0, 0], ["In", "2d", "1/3", "2/3", 0.641]]}}, "values": {"formation_energy_eV_per_atom": -0.223, "energy_above_hull_meV_per_atom": 0, "cohesive_energy_eV_per_atom": 3.52, "band_gap_eV": 0.0, "states_at_fermi_level_per_eV_per_atom": 0.31, "unenhanced_sommerfeld_coefficient_mJ_per_K2_per_mol_of_atoms": 0.74, "density_g_per_cm3": 8.72, "volume_Å3_per_atom": 17.6, "magnetic_order": "none", "dimensions_of_bonding": 3, "is_polar": false, "nearest_neighbours_Å": {"Ni–In": 2.62}, "neighbours": {"Ni": "8 In at 2.62 to 2.77 Å and 3 Ni at 2.94 Å", "In1": "6 Ni at 2.64 Å and 6 In at 3.15 Å", "In2": "5 Ni (1 at 2.62, 1 at 2.67 and 3 at 2.77 Å) and 6 In (3 at 2.97 and 3 at 3.15 Å)"}, "lowest_mixture_of_other_formulas": [{"formula": "Ni3In7", "space_group": "Im-3m", "share_of_atoms": 0.5, "formation_energy_eV_per_atom": -0.183, "structure_is_from": "the Materials Project"}, {"formula": "NiIn", "space_group": "P6/mmm", "share_of_atoms": 0.5, "formation_energy_eV_per_atom": -0.222, "structure_is_from": "the Materials Project"}], "energy_above_that_mixture_meV_per_atom": -21}, "measured": ["Measured at an unlisted temperature: a = 4.387 Å and c = 5.295 Å (Zeitschrift für Metallkunde 41, 401, 1950; COD 1538148). The relaxed volume is 0.3% smaller. In the measured cell, the relaxed fractional coordinates put every atom within 0.04 Å of its measured place.", "The measured enthalpy of formation is −0.215 eV per atom, at 298 K, taken here to be of the form with space group P-3m1 (quoted by Ramos de Debiaggi et al., Journal of Alloys and Compounds, 2013).", "A measured enthalpy of formation is usually for about 298 K, and from the elements in their standard states. It includes zero-point motion and the heat that the compound and its elements take up from 0 K, which a calculated formation energy leaves out.", "Measured: formation enthalpy -103.6 kJ/mol (298.15 K, experimental value quoted from Schmid).", "Measured: formation enthalpy -104 kJ/mol (at 298 K).", "Measured: volume 17.65 Å³/atom (diffraction)."], "notes_on_the_results": {"notes": ["The relaxed crystal is itself among the listed phases, one from the Materials Project, and the Materials Project or the COD lists a sample in its space group.", "No lower state came from starting with parallel spins."]}, "run_times": {"relaxation_and_ground_state": ["r²SCAN single point, 5 runs (5 atoms): from 3 s (448 k-points, light settings) to 25 s (448 k-points, spin-polarised, light settings) on 4 vCPUs, summing to 61 s.", "r²SCAN relaxation (5 atoms, 525 k-points, 6 steps): 76 s on 4 vCPUs (Intel Xeon).", "r²SCAN relaxation (5 atoms, 1,152 k-points, 5 steps): 13 s on 16 vCPUs (AMD EPYC).", "r²SCAN single point with band energies (5 atoms, 486 k-points, bands at 250 k-points): 9 s on 4 vCPUs (AMD EPYC).", "Together these used 13 vCPU-minutes."]}}